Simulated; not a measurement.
{"material": "amorphous Ge₂₁P₆Se₆₅S₈", "nominal_atomic_percent": {"Ge": 21.0, "P": 6.0, "S": 8.0, "Se": 65.0}, "how_its_cells_were_made": "A learned potential (a NEP) cooled 6 melts of about 100 atoms (starting temperature 1200 K) at 0.7 K/ps, under 0.3 GPa, and another, PET-MAD, annealed them. VASP, in r²SCAN+rVV10 without spin, then relaxed each glass's atoms and volume at 0 K. The melts were cooled under a load, which was chosen to bring six trial glasses near their measured densities. So fast a quench leaves more disorder than a real glass has, and the composition may really crystallise or unmix.", "cells": 6, "density": {"method": "The volume that VASP's r²SCAN+rVV10 gave after the learned potential's quench.", "known_error": "It was about 4% under the measured density in 32 chalcogenide glasses and films.", "g_per_cm3": 3.93}, "thermal_conductivity": {"method": "Calculated by the harmonic theory of Allen and Feldman, in r²SCAN+rVV10 without spin, by our plane-wave PAW DFT code. That relaxed each cell's atoms again at its volume, to 0.003 eV/Å, and found its force constants by perturbation theory, at 300 eV and Γ. They were interpolated to 4×4×4 wavevectors, with the long-ranged forces of the Born charges. A mode's diffusivity sums its couplings to the others by the heat flux, and we gave that sum's delta function a Gaussian's standard deviation of 0.42 to 0.43 meV, which is four spacings of the lower half of the modes. The modes have Bose–Einstein statistics, and the structure is frozen at every temperature. Anharmonicity, the long free paths of sound waves, any electrons' heat and a film's interfaces are left out.", "known_error": "It usually reads low, and it failed its check on changes. For about 35 chalcogenide glasses and films at room temperature, it gave a median of about 0.75 of the measured value, and 0.6 to 1.15 for eight in ten. Most bulk selenides read about 0.7, as did Ge₂Sb₂Te₅, the best-measured film, while one laboratory's films and two Te-rich glasses mostly read high. It followed the changes among bulk Ge–Ga–Se glasses, but among like tellurides it did worse than assuming none. Other temperatures are unchecked, and many such glasses soften or crystallise below 600 K.", "numerical_tests": "In tests on about ten chalcogenide cells, another k-point moved the value at 300 K by up to 4%, and the recommended 500 eV by about 1% at most. Leaving out the Born charges' forces lowered it by 2 to 6%. VASP's force constants, with our own sum, gave 7% more in one cell. Twice the atoms moved GeSe₂'s by −1 ± 3%.", "at_300_k_w_per_m_k": 0.134, "its_standard_error_over_the_cells": 0.004, "by_cell_at_300_k_w_per_m_k": {"1": 0.128, "2": 0.13, "3": 0.136, "4": 0.123, "5": 0.135, "6": 0.151}, "thermal_diffusivity_at_300_k_mm2_per_s": 0.104, "by_temperature_w_per_m_k": {"100 K": 0.12, "150 K": 0.128, "200 K": 0.131, "250 K": 0.133, "300 K": 0.134, "400 K": 0.135, "500 K": 0.135, "600 K": 0.136}}, "minimum_thermal_conductivity": {"method": "Cahill and Pohl's formula, for comparison, with the speeds of sound from Voigt's averages of VASP's r²SCAN+rVV10 elastic constants. For those a learned potential proposed how the ions follow a strain.", "known_error": "It reads high. For about 35 chalcogenides, the value at 300 K was a median 1.3 times the measured one, and 1.1 to 2.1 for eight in ten. Such cells' Young's moduli average about 14% under the measured ones, so the speeds are probably a little low.", "longitudinal_and_transverse_speeds_km_per_s": [2.17, 1.18], "at_300_k_w_per_m_k": 0.26, "at_high_temperature_w_per_m_k": 0.26}, "thermodynamics": {"method": "Our harmonic sums over the same r²SCAN+rVV10 modes of our DFT code, at constant volume.", "known_error": "They weren't checked against measurements. They leave out anharmonicity, expansion, the glass transition and the configurational entropy.", "heat_capacity_j_per_g_k": {"100 K": 0.225, "150 K": 0.275, "200 K": 0.302, "250 K": 0.317, "300 K": 0.327, "400 K": 0.337, "500 K": 0.342, "600 K": 0.345}, "vibrational_entropy_at_300_k_j_per_k_and_mole_of_atoms": 38.8, "zero_point_energy_mev_per_atom": 31.0}, "vibrations": {"method": "Our sums over the same harmonic r²SCAN+rVV10 modes and Allen–Feldman diffusivities of our DFT code, with the cells pooled. A participation ratio is 1 where all atoms share a mode's energy equally.", "known_error": "They weren't checked against measurements. In four cells of various glasses, VASP's wavenumbers agreed within about 5 cm⁻¹ (root mean square). So small a cell describes the lowest band poorly, and overstates a localised mode's participation ratio.", "columns": ["per cent of the modes", "their mean diffusivity in mm²/s", "per cent of the conductivity at 300 K", "their mean participation ratio at Γ", "per cent of the infrared intensity at Γ, by the Born charges of every cell"], "by_wavenumber_per_cm": {"0 to 50": [15.2, 0.286, 44.7, 0.42, 0.5], "50 to 100": [23.9, 0.149, 36.4, 0.42, 3.2], "100 to 150": [16.1, 0.07, 11.3, 0.31, 4.7], "150 to 200": [6.0, 0.013, 0.8, 0.1, 2.5], "200 to 250": [9.1, 0.013, 1.1, 0.09, 15.1], "250 to 300": [16.6, 0.03, 4.5, 0.14, 36.9], "300 to 350": [6.0, 0.014, 0.7, 0.07, 14.1], "350 to 400": [5.3, 0.011, 0.5, 0.04, 16.2], "400 to 450": [1.4, 0.001, 0.0, 0.02, 3.7], "450 to 500": [0.3, 0.001, 0.0, 0.03, 1.0], "500 to 550": [0.1, 0.004, 0.0, 0.02, 0.9], "650 to 700": [0.1, 0.004, 0.0, 0.02, 1.2]}}, "dielectric_response": {"method": "Perturbation theory in r²SCAN+rVV10 by our DFT code, on one shifted k-point, with the ions' part from the harmonic modes at Γ. One soft mode can dominate that part in a cell, so these are medians over every cell.", "known_error": "These weren't checked against measurements, and defect levels in a quenched cell's gap can inflate them. In 99 chalcogenide cells the electronic constant was a median 6% above that of a method in VASP, and the static one 9%.", "electronic_dielectric_constant": 6.28, "static_dielectric_constant": 8.2, "mean_born_charges_e": {"Ge": 2.41, "P": 1.43, "S": -1.34, "Se": -0.75}}, "run_times": ["r²SCAN+rVV10 relaxation, perturbation theory with a field and Allen–Feldman sums in our DFT code, 6 runs (100 atoms): 846 to 1,102 s each on 16 vCPUs (AMD EPYC)."]}